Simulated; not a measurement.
{"formula": "Zr2Se2S", "space_group": "Immm", "property": "Bader charges", "method": {"name": "r²SCAN, with Bader's analysis of the density", "program": "our DFT code", "known_error": "In our tests on over 100 crystals, our DFT code's and VASP's mean charges of an element differed by 0.01 e in the median, and by about 0.3 e at most, in perchlorates, where our DFT code's match a calculation with all the electrons."}, "notes": ["A Bader charge is not an oxidation state: in a salt it's usually smaller, and in an alloy it also counts how the atoms share the space.", "Our own script averages the atoms' charges, and gives any maximum of the density on a bond between two like atoms of a non-metal or metalloid to those atoms.", "Electrons between the atoms, as in an electride, count as an atom's unless the density has a maximum there."], "values": {"mean_charges_e": {"Zr": 1.87, "Se": -1.19, "S": -1.36}, "mean_basin_volumes_Å3": {"Zr": 13.8, "Se": 28.9, "S": 25.4}}, "structure": {"cell": {"a": 3.695, "b": 5.389, "c": 11.14}, "sites": [["Zr", "4i", 0, 0, 0.1577], ["Se", "4j", 0.5, 0, 0.3418], ["S", "2b", 0, 0.5, 0.5]], "relaxed_in": "r²SCAN", "starting_structure": "a calculated one from the Alexandria database"}, "ground_state": {"method": "r²SCAN", "program": "our DFT code", "energy_above_hull_meV_per_atom": 41, "magnetic_order": "none"}, "run_times": {"this_property": ["Our DFT code, r²SCAN single point with Bader charges (5 atoms, 960 k-points): 27 s on 4 vCPUs (Intel Xeon)."]}}